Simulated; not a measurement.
{"material": "amorphous Hf₅₄Si₂₄Al₁₁Ti₁₁ oxide", "nominal_atomic_percent": {"Al": 3.74, "Hf": 18.34, "O": 66.04, "Si": 8.15, "Ti": 3.74}, "how_its_cells_were_made": "The learned potential PET-MAD-S 1.6 cooled 6 melts of about 100 atoms (starting temperature 4000 to 4500 K) at 87 to 99 K/ps, with its pressure corrected to DFT's, to 45% of their starting temperature, and then to 300 K in a few ps. VASP, in r²SCAN+rVV10 without spin, then relaxed each glass's atoms and volume at 0 K. Springs kept the hot anions from pairing. So fast a quench leaves more disorder than a real glass has, and the composition may really crystallise or unmix.", "cells": 6, "density": {"method": "The volume that VASP's r²SCAN+rVV10 gave after the learned potential's quench.", "known_error": "It was 4% from the measured density (root mean square) in 45 oxide glasses and dense films.", "g_per_cm3": 6.4}, "thermal_conductivity": {"method": "Calculated by the harmonic theory of Allen and Feldman, in r²SCAN+rVV10 without spin, by our plane-wave PAW DFT code. That relaxed each cell's atoms again at its volume, to 0.003 eV/Å, and found its force constants by perturbation theory, at 500 eV and Γ. They were interpolated to 4×4×4 wavevectors, with the long-ranged forces of the Born charges. A mode's diffusivity sums its couplings to the others by the heat flux, and we gave that sum's delta function a Gaussian's standard deviation of 1.2 to 1.3 meV, which is four spacings of the lower half of the modes. The modes have Bose–Einstein statistics, and the structure is frozen at every temperature. Anharmonicity, the long free paths of sound waves, any electrons' heat and a film's interfaces are left out.", "known_error": "It usually reads low, and it failed its check on films. For about 55 bulk oxide glasses at room temperature, it gave a median 0.8 of the measured value, and 0.65 to 1.1 for eight in ten. About a quarter of those were measured as diffusivities, which we multiplied by our own heat capacities. For 19 oxide and nitride films the median was 0.8 too, but that range was 0.5 to 1.6, and it predicted the changes between one laboratory's films no better than assuming none. In–Zn and In–Ga–Zn oxides read 0.45 to 0.75, and no oxide of Hf or Zr could be checked. Other temperatures are nearly unchecked, and the cold values can be much lower still, as Si₃N₄'s was at 100 K.", "numerical_tests": "In tests on three to fourteen oxide cells each, other k-points, a higher cutoff or HSE06 moved the value at 300 K by under 2%. Twice the atoms moved Al₂O₃'s by 2%, and SiO₂'s by −1 ± 8%. VASP's force constants, with our own sum, agreed within 3% in two cells.", "at_300_k_w_per_m_k": 0.718, "its_standard_error_over_the_cells": 0.006, "by_cell_at_300_k_w_per_m_k": {"1": 0.727, "2": 0.691, "3": 0.714, "4": 0.728, "5": 0.716, "6": 0.731}, "thermal_diffusivity_at_300_k_mm2_per_s": 0.31, "by_temperature_w_per_m_k": {"100 K": 0.343, "150 K": 0.479, "200 K": 0.582, "250 K": 0.66, "300 K": 0.718, "400 K": 0.793, "500 K": 0.838, "600 K": 0.865}}, "minimum_thermal_conductivity": {"method": "Cahill and Pohl's formula, for comparison, with the speeds of sound from Voigt's averages of VASP's r²SCAN+rVV10 elastic constants. For those a learned potential proposed how the ions follow a strain.", "known_error": "For about 75 oxides and nitrides, the value at 300 K was a median 1.0 times the measured one, and 0.7 to 1.6 for eight in ten. Such cells' Young's moduli average about a fifth under the measured ones, so the speeds are probably a tenth low.", "longitudinal_and_transverse_speeds_km_per_s": [4.87, 2.67], "at_300_k_w_per_m_k": 0.94, "at_high_temperature_w_per_m_k": 1.1}, "thermodynamics": {"method": "Our harmonic sums over the same r²SCAN+rVV10 modes of our DFT code, at constant volume.", "known_error": "They weren't checked against measurements. They leave out anharmonicity, expansion, the glass transition and the configurational entropy.", "heat_capacity_j_per_g_k": {"100 K": 0.143, "150 K": 0.217, "200 K": 0.278, "250 K": 0.325, "300 K": 0.362, "400 K": 0.412, "500 K": 0.442, "600 K": 0.462}, "vibrational_entropy_at_300_k_j_per_k_and_mole_of_atoms": 17.9, "zero_point_energy_mev_per_atom": 79.6}, "vibrations": {"method": "Our sums over the same harmonic r²SCAN+rVV10 modes and Allen–Feldman diffusivities of our DFT code, with the cells pooled. A participation ratio is 1 where all atoms share a mode's energy equally.", "known_error": "They weren't checked against measurements. In four cells of various glasses, VASP's wavenumbers agreed within about 5 cm⁻¹ (root mean square). So small a cell describes the lowest band poorly, and overstates a localised mode's participation ratio.", "columns": ["per cent of the modes", "their mean diffusivity in mm²/s", "per cent of the conductivity at 300 K", "their mean participation ratio at Γ", "per cent of the infrared intensity at Γ, by the Born charges of every cell"], "by_wavenumber_per_cm": {"0 to 100": [8.3, 0.533, 20.2, 0.2, 0.6], "100 to 200": [16.1, 0.344, 24.5, 0.3, 3.7], "200 to 300": [14.1, 0.273, 15.8, 0.38, 8.8], "300 to 400": [13.6, 0.273, 13.6, 0.37, 14.2], "400 to 500": [12.6, 0.261, 10.4, 0.32, 17.1], "500 to 600": [10.7, 0.26, 7.5, 0.3, 13.7], "600 to 700": [7.3, 0.273, 4.4, 0.26, 9.6], "700 to 800": [5.1, 0.206, 1.8, 0.18, 7.5], "800 to 900": [4.5, 0.146, 0.9, 0.1, 7.7], "900 to 1000": [4.1, 0.138, 0.6, 0.09, 8.3], "1000 to 1100": [3.0, 0.167, 0.4, 0.07, 6.8], "1100 to 1200": [0.7, 0.113, 0.0, 0.03, 2.1]}}, "dielectric_response": {"method": "Perturbation theory in r²SCAN+rVV10 by our DFT code, on a shifted 2×2×2 mesh, with the ions' part from the harmonic modes at Γ. One soft mode can dominate that part in a cell, so these are medians over every cell.", "known_error": "These weren't themselves checked against measurements. In 356 oxide cells both constants were a median 2% above those of a method in VASP, whose static constant erred by about 25% against measured oxides. That one was 1.6 to 1.8 times too high for five of nine films with much La or Zr, and only 0.4 to 0.6 of the four highest measured constants, those of Nb₂O₅, SrTa₂O₆, LaLuO₃ and a bismuth borate.", "electronic_dielectric_constant": 3.69, "static_dielectric_constant": 13.8, "mean_born_charges_e": {"Al": 3.02, "Hf": 4.82, "O": -2.2, "Si": 3.58, "Ti": 4.43}}, "run_times": ["r²SCAN+rVV10 relaxation, perturbation theory with a field and Allen–Feldman sums in our DFT code, 6 runs (100 to 101 atoms): 473 to 740 s each on 16 vCPUs (AMD EPYC)."]}